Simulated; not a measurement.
{"series": "A free film of tetragonal (P4₂/nmc) ZrO2 with (100) faces, 8 layers of cations thick, at its crystal's own lattice, with n × (NH3 taken up) on each face of the cell", "what_changes": "the number n", "about": "These values are gathered from the members' own records, and the series may have further members that aren't given here. A pair of members is compared in the methods that have both. The methods disagree on it if two put it in opposite orders, each by more than any stated margin, and it's otherwise too close to tell if one is within that margin. Signs are counted likewise. A percentage is null where the mean size is within the margin. Agreement between methods doesn't show that they're right.", "quantities": [{"quantity": "the mean surface energy of its two faces, against free NH3 at 0 K, in J/m²", "methods_and_checks": ["Single points, in VASP unless another code is named, on r²SCAN+rVV10 structures that the learned potential PET-MAD searched, at 0 K with static nuclei. One-shot HSE06 is HSE06's energy and levels on r²SCAN+rVV10's orbitals, without self-consistency. r²SCAN+rVV10's adsorption energies of water, with no vibrations, against 10 heats measured on oxides' powders: 39% off on average (our mark is 25%), and 10 are too large in size; the changes between them are 59% off (mark 50%), and 26 of 33 go the right way. This missed our marks. r²SCAN+rVV10's adsorption energies of water and ammonia, with no vibrations, against 6 from thermal desorption off single faces of TiO2 and MgO: 24% off on average (our mark is 25%), and 5 are too large in size; the changes between them are 40% off (mark 50%), and 6 of 6 go the right way. This met our marks. r²SCAN+rVV10's surface energies with water, against 7 measured on powders: 62% off on average (our mark is 25%), and 0 are too large in size; the changes between them are 92% off (mark 50%), and 13 of 17 go the right way. This missed our marks. A search with twice the effort, from another seed, found a lower form, by over 0.02 J/m², in 3 of 34 films with an ending or moved ions that keep their phase. The largest gain was 0.09 J/m², or 8% of their mean surface energy. The records give the forms so found, but a film with no such start may have missed as much."], "members": [{"member": "n = 1", "note": "A film that we count as having left this phase is 0.14 J/m² lower in r²SCAN+rVV10. Any faces with which it leaves its phase are passed over, so its faces needn't be those that it has at other thicknesses.", "r²SCAN+rVV10": 1.219, "r²SCAN": 1.042, "PBEsol": 0.936, "LDA": 1.014, "one-shot HSE06": 0.954}, {"member": "n = 3", "note": "Some of its molecules are on no cation, and its levels depend on how those are turned, so they aren't compared.", "r²SCAN+rVV10": 0.387, "r²SCAN": 0.341, "PBEsol": 0.257, "LDA": 0.07, "one-shot HSE06": 0.383}], "agreement": {"margin": 0.02, "all methods": {"on_each_member's_sign": {"agree": 2, "disagree": 0}, "on_each_pair's_order": {"agree": 1, "disagree": 0}}, "r²SCAN against r²SCAN+rVV10": {"on_each_member's_sign": {"agree": 2, "disagree": 0}, "on_each_pair's_order": {"agree": 1, "disagree": 0}, "mean_difference": -0.112, "mean_absolute_difference_as_percent_of_the_mean_size": 13.9, "mean_absolute_difference_in_changes_between_members_as_percent_of_their_mean_size": 15.7}, "PBEsol against r²SCAN+rVV10": {"on_each_member's_sign": {"agree": 2, "disagree": 0}, "on_each_pair's_order": {"agree": 1, "disagree": 0}, "mean_difference": -0.207, "mean_absolute_difference_as_percent_of_the_mean_size": 25.7, "mean_absolute_difference_in_changes_between_members_as_percent_of_their_mean_size": 18.4}, "LDA against r²SCAN+rVV10": {"on_each_member's_sign": {"agree": 2, "disagree": 0}, "on_each_pair's_order": {"agree": 1, "disagree": 0}, "mean_difference": -0.261, "mean_absolute_difference_as_percent_of_the_mean_size": 32.5, "mean_absolute_difference_in_changes_between_members_as_percent_of_their_mean_size": 13.5}, "one-shot HSE06 against r²SCAN+rVV10": {"on_each_member's_sign": {"agree": 2, "disagree": 0}, "on_each_pair's_order": {"agree": 1, "disagree": 0}, "mean_difference": -0.135, "mean_absolute_difference_as_percent_of_the_mean_size": 16.7, "mean_absolute_difference_in_changes_between_members_as_percent_of_their_mean_size": 31.4}}}, {"quantity": "the film's energy over the compound's usual crystal, against free NH3 at 0 K, in meV per cation", "methods_and_checks": ["Single points, in VASP unless another code is named, on r²SCAN+rVV10 structures that the learned potential PET-MAD searched, at 0 K with static nuclei. One-shot HSE06 is HSE06's energy and levels on r²SCAN+rVV10's orbitals, without self-consistency. r²SCAN+rVV10's adsorption energies of water, with no vibrations, against 10 heats measured on oxides' powders: 39% off on average (our mark is 25%), and 10 are too large in size; the changes between them are 59% off (mark 50%), and 26 of 33 go the right way. This missed our marks. r²SCAN+rVV10's adsorption energies of water and ammonia, with no vibrations, against 6 from thermal desorption off single faces of TiO2 and MgO: 24% off on average (our mark is 25%), and 5 are too large in size; the changes between them are 40% off (mark 50%), and 6 of 6 go the right way. This met our marks. r²SCAN+rVV10's surface energies with water, against 7 measured on powders: 62% off on average (our mark is 25%), and 0 are too large in size; the changes between them are 92% off (mark 50%), and 13 of 17 go the right way. This missed our marks. A search with twice the effort, from another seed, found a lower form, by over 0.02 J/m², in 3 of 34 films with an ending or moved ions that keep their phase. The largest gain was 0.09 J/m², or 8% of their mean surface energy. The records give the forms so found, but a film with no such start may have missed as much."], "members": [{"member": "n = 1", "note": "A film that we count as having left this phase is 0.14 J/m² lower in r²SCAN+rVV10. Any faces with which it leaves its phase are passed over, so its faces needn't be those that it has at other thicknesses.", "r²SCAN+rVV10": 416.7, "r²SCAN": 383.8, "PBEsol": 351.9, "LDA": 350.6, "one-shot HSE06": 375.1}, {"member": "n = 3", "note": "Some of its molecules are on no cation, and its levels depend on how those are turned, so they aren't compared.", "r²SCAN+rVV10": 173.9, "r²SCAN": 179.4, "PBEsol": 153.6, "LDA": 75.3, "one-shot HSE06": 208.3}], "agreement": {"margin": 3.0, "all methods": {"on_each_member's_sign": {"agree": 2, "disagree": 0}, "on_each_pair's_order": {"agree": 1, "disagree": 0}}, "r²SCAN against r²SCAN+rVV10": {"on_each_member's_sign": {"agree": 2, "disagree": 0}, "on_each_pair's_order": {"agree": 1, "disagree": 0}, "mean_difference": -13.7, "mean_absolute_difference_as_percent_of_the_mean_size": 6.5, "mean_absolute_difference_in_changes_between_members_as_percent_of_their_mean_size": 15.8}, "PBEsol against r²SCAN+rVV10": {"on_each_member's_sign": {"agree": 2, "disagree": 0}, "on_each_pair's_order": {"agree": 1, "disagree": 0}, "mean_difference": -42.6, "mean_absolute_difference_as_percent_of_the_mean_size": 14.4, "mean_absolute_difference_in_changes_between_members_as_percent_of_their_mean_size": 18.3}, "LDA against r²SCAN+rVV10": {"on_each_member's_sign": {"agree": 2, "disagree": 0}, "on_each_pair's_order": {"agree": 1, "disagree": 0}, "mean_difference": -82.3, "mean_absolute_difference_as_percent_of_the_mean_size": 27.9, "mean_absolute_difference_in_changes_between_members_as_percent_of_their_mean_size": 13.4}, "one-shot HSE06 against r²SCAN+rVV10": {"on_each_member's_sign": {"agree": 2, "disagree": 0}, "on_each_pair's_order": {"agree": 1, "disagree": 0}, "mean_difference": -3.6, "mean_absolute_difference_as_percent_of_the_mean_size": 12.9, "mean_absolute_difference_in_changes_between_members_as_percent_of_their_mean_size": 31.3}}}, {"quantity": "the mean surface stress, in N/m", "methods_and_checks": ["Single points, in VASP unless another code is named, on r²SCAN+rVV10 structures that the learned potential PET-MAD searched, at 0 K with static nuclei. One-shot HSE06 is HSE06's energy and levels on r²SCAN+rVV10's orbitals, without self-consistency. It hasn't been checked against measurements. A search with twice the effort, from another seed, found a lower form, by over 0.02 J/m², in 3 of 34 films with an ending or moved ions that keep their phase. The largest gain was 0.09 J/m², or 8% of their mean surface energy. The records give the forms so found, but a film with no such start may have missed as much."], "members": [{"member": "n = 1", "note": "A film that we count as having left this phase is 0.14 J/m² lower in r²SCAN+rVV10. Any faces with which it leaves its phase are passed over, so its faces needn't be those that it has at other thicknesses.", "r²SCAN+rVV10": 0.07}, {"member": "n = 3", "note": "Some of its molecules are on no cation, and its levels depend on how those are turned, so they aren't compared.", "r²SCAN+rVV10": 1.3}]}]}